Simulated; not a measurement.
{"material": "Si₀.₅₆₂₅Ge₀.₄₀₆₂₅Sn₀.₀₃₁₂₅/Si on Si(110)", "family": "junctions of silicon, germanium and tin", "design": {"substrate": "Si", "face": "110", "first": "Si0.5625Ge0.40625Sn0.03125", "second": "Si"}, "junction": "Si₀.₅₆₂₅Ge₀.₄₀₆₂₅Sn₀.₀₃₁₂₅/Si on Si(110)", "substrate": "Si", "face": "110", "method": "VASP. Each layer is strained to the substrate's lattice and relaxed in r²SCAN+rVV10. Its band edges are HSE06's, plus the shift that spin–orbit coupling gives the valence edge in r²SCAN. A superlattice of the two, relaxed in r²SCAN, lines them up. An alloy's conduction edge is the centre of its lowest unfolded valley. Its valence edge comes from the centre of its cell's three top levels, split again by the standard three-band formula, with its parents' calculated splitting under this strain and the cell's own strength of spin–orbit coupling.", "check_against_measurements": {"summary": "Against 19 measured junctions on (001), the barrier for holes missed by 0.10 eV on average, which passed narrowly. Most were measured by only one laboratory each, 17 have pure silicon as one side, and only three differ in tin, by up to 10%. The four barriers for electrons all join silicon to alloys with at most 35% germanium, so those in germanium-rich or tin alloys are unchecked, as are junctions of germanium with its tin alloys, the (110) face and the gaps.", "properties": {"barrier for holes": {"bar": "met", "least_change_taken_as_resolved": "0.2 eV"}, "barrier for electrons": {"bar": "missed, with only four measured junctions against the six needed, though those were 0.05 eV off on average", "least_change_taken_as_resolved": "0.2 eV"}}}, "limits": "The atoms are at rest and the interfaces abrupt. Each layer is taken as coherent and uniform, whether or not it could be grown so. This method's gaps are mostly too small, by up to about 0.3 eV in cubic III–V compounds, 0.5 in cubic II–VI ones and 0.9 in ZnO, so it can close a narrow gap that is really open. Against the centre of the top levels in cells of 256 atoms, in r²SCAN without spin–orbit coupling, an alloy's valence edge was mostly within 0.04 eV, but up to 0.12 too low in alloys of very unlike anions, whose highest, partly localised level lay up to 0.18 above it. The small cell also mixes the valleys, so the conduction edge can lie 0.3 eV above the cell's lowest level, and is then uncertain by about 0.1.", "definition": "A barrier is the step in energy that a carrier meets in passing from the first layer into the second, as the mean of the superlattice's two interfaces. For electrons it is the second layer's conduction edge less the first's, and for holes the first layer's valence edge less the second's.", "barriers_eV": {"HSE06": {"electrons": -0.02, "holes": 0.534}, "HSE06 with spin–orbit coupling": {"electrons": -0.02, "holes": 0.56}}, "alignment_as_calculated": "of type II, with electrons in the second layer and holes in the first, whose edges lie 0.56 eV apart, though its smaller barrier is near enough to zero for the method's error to change the type", "first_layer": {"material": "Si0.5625Ge0.40625Sn0.03125", "cell": "one special quasirandom structure of 32 atoms", "unstrained_a_by_Vegards_law_A": 5.555, "mean_strain_in_plane_percent": -2.21, "strain_along_growth_axis_percent": 0.94, "mean_tensile_stress_in_plane_GPa": -4.4, "mean_bond_lengths_A": {"Ge–Ge": 2.419, "Ge–Sn": 2.539, "Si–Ge": 2.374, "Si–Si": 2.338, "Si–Sn": 2.5}, "band_gap_eV": {"HSE06": 0.625, "HSE06 with spin–orbit coupling": 0.583}, "HSE06_valleys_above_conduction_edge_eV": {"X": [0.41, 0.4, 0.0], "Δ": [0.29, 0.29, 0.01], "L": [1.06, 1.04, 0.66, 0.66], "Γ": [1.86]}, "splitting_of_top_two_valence_bands_from_its_parents_under_this_strain_eV": 0.106, "small_cells_own_highest_level_above_the_valence_edge_eV": 0.019, "structure_before_relaxing": {"cell_A": [[7.682, 0.0, 0.0], [0.0, 10.864, 0.0], [0.0, 0.0, 7.962]], "symbols": ["Sn", "Si", "Si", "Si", "Si", "Ge", "Ge", "Si", "Ge", "Si", "Ge", "Si", "Si", "Si", "Ge", "Ge", "Ge", "Ge", "Si", "Si", "Si", "Si", "Si", "Si", "Ge", "Si", "Si", "Ge", "Si", "Ge", "Ge", "Ge"], "positions_A": [[0.0, 0.0, 0.995], [0.0, 1.358, 2.986], [1.92, 2.716, 2.986], [1.92, 4.074, 0.995], [0.0, 0.0, 4.976], [0.0, 1.358, 6.967], [1.92, 2.716, 6.967], [1.92, 4.074, 4.976], [0.0, 5.432, 0.995], [0.0, 6.79, 2.986], [1.92, 8.148, 2.986], [1.92, 9.506, 0.995], [0.0, 5.432, 4.976], [0.0, 6.79, 6.967], [1.92, 8.148, 6.967], [1.92, 9.506, 4.976], [3.841, 0.0, 0.995], [3.841, 1.358, 2.986], [5.762, 2.716, 2.986], [5.762, 4.074, 0.995], [3.841, 0.0, 4.976], [3.841, 1.358, 6.967], [5.762, 2.716, 6.967], [5.762, 4.074, 4.976], [3.841, 5.432, 0.995], [3.841, 6.79, 2.986], [5.762, 8.148, 2.986], [5.762, 9.506, 0.995], [3.841, 5.432, 4.976], [3.841, 6.79, 6.967], [5.762, 8.148, 6.967], [5.762, 9.506, 4.976]]}, "structure_after_relaxing": {"cell_A": [[7.682, 0.0, 0.0], [0.0, 10.864, 0.0], [0.0, 0.0, 7.93]], "symbols": ["Sn", "Si", "Si", "Si", "Si", "Ge", "Ge", "Si", "Ge", "Si", "Ge", "Si", "Si", "Si", "Ge", "Ge", "Ge", "Ge", "Si", "Si", "Si", "Si", "Si", "Si", "Ge", "Si", "Si", "Ge", "Si", "Ge", "Ge", "Ge"], "positions_A": [[0.013, 0.039, 1.029], [-0.0, 1.471, 3.094], [1.91, 2.777, 3.001], [1.914, 4.045, 1.022], [-0.007, 0.051, 4.922], [-0.028, 1.436, 6.824], [1.962, 2.782, 6.911], [1.93, 4.114, 4.924], [-0.008, 5.429, 0.994], [-0.02, 6.761, 2.999], [1.941, 8.113, 2.978], [2.003, 9.411, 0.993], [-0.004, 5.434, 4.951], [0.006, 6.735, 6.912], [1.908, 8.133, 6.934], [1.92, 9.545, 4.952], [3.827, 0.016, 0.97], [3.838, 1.384, 2.998], [5.768, 2.774, 3.0], [5.766, 4.018, 0.995], [3.849, 0.044, 4.972], [3.867, 1.361, 6.912], [5.722, 2.776, 6.914], [5.747, 4.091, 4.953], [3.849, 5.404, 1.031], [3.865, 6.74, 3.016], [5.746, 8.088, 3.004], [5.681, 9.375, 1.023], [3.842, 5.413, 4.922], [3.838, 6.71, 6.899], [5.778, 8.111, 6.904], [5.763, 9.518, 4.919]]}}, "second_layer": {"material": "Si", "cell": "four atoms", "unstrained_a_by_Vegards_law_A": 5.432, "mean_strain_in_plane_percent": 0.0, "strain_along_growth_axis_percent": -0.0, "mean_tensile_stress_in_plane_GPa": 0.0, "mean_bond_lengths_A": {"Si–Si": 2.352}, "band_gap_eV": {"HSE06": 1.138, "HSE06 with spin–orbit coupling": 1.123}, "HSE06_valleys_above_conduction_edge_eV": {"Δ": [-0.0, -0.0, 0.0], "X": [0.15, 0.15, 0.15], "L": [1.1, 1.1, 1.1, 1.1], "Γ": [2.18]}, "r2SCAN_splitting_of_top_two_valence_bands_eV": 0.0, "structure_before_relaxing": {"cell_A": [[3.841, 0.0, 0.0], [0.0, 5.432, 0.0], [0.0, 0.0, 3.841]], "symbols": ["Si", "Si", "Si", "Si"], "positions_A": [[0.0, 0.0, 0.96], [0.0, 1.358, 2.881], [1.92, 2.716, 2.881], [1.92, 4.074, 0.96]]}, "structure_after_relaxing": {"cell_A": [[3.841, 0.0, 0.0], [0.0, 5.432, 0.0], [0.0, 0.0, 3.841]], "symbols": ["Si", "Si", "Si", "Si"], "positions_A": [[0.0, 0.0, 0.96], [0.0, 1.358, 2.881], [1.92, 2.716, 2.881], [1.92, 4.074, 0.96]]}}, "superlattice_before_relaxing": {"cell_A": [[7.682, 0.0, 0.0], [0.0, 10.864, 0.0], [0.0, 0.0, 31.223]], "symbols": ["Sn", "Si", "Si", "Si", "Si", "Ge", "Ge", "Si", "Ge", "Si", "Ge", "Si", "Si", "Si", "Ge", "Ge", "Ge", "Ge", "Si", "Si", "Si", "Si", "Si", "Si", "Ge", "Si", "Si", "Ge", "Si", "Ge", "Ge", "Ge", "Sn", "Si", "Si", "Si", "Si", "Ge", "Ge", "Si", "Ge", "Si", "Ge", "Si", "Si", "Si", "Ge", "Ge", "Ge", "Ge", "Si", "Si", "Si", "Si", "Si", "Si", "Ge", "Si", "Si", "Ge", "Si", "Ge", "Ge", "Ge", "Si", "Si", "Si", "Si", "Si", "Si", "Si", "Si", "Si", "Si", "Si", "Si", "Si", "Si", "Si", "Si", "Si", "Si", "Si", "Si", "Si", "Si", "Si", "Si", "Si", "Si", "Si", "Si", "Si", "Si", "Si", "Si", "Si", "Si", "Si", "Si", "Si", "Si", "Si", "Si", "Si", "Si", "Si", "Si", "Si", "Si", "Si", "Si", "Si", "Si", "Si", "Si", "Si", "Si", "Si", "Si", "Si", "Si", "Si", "Si", "Si", "Si", "Si", "Si"], "positions_A": [[0.013, 0.039, 1.029], [7.682, 1.471, 3.094], [1.91, 2.777, 3.001], [1.914, 4.045, 1.022], [7.675, 0.051, 4.922], [7.654, 1.436, 6.824], [1.962, 2.782, 6.911], [1.93, 4.114, 4.924], [7.674, 5.429, 0.994], [7.662, 6.761, 2.999], [1.941, 8.113, 2.978], [2.003, 9.411, 0.993], [7.678, 5.434, 4.951], [0.006, 6.735, 6.912], [1.908, 8.133, 6.934], [1.92, 9.545, 4.952], [3.827, 0.016, 0.97], [3.838, 1.384, 2.998], [5.768, 2.774, 3.0], [5.766, 4.018, 0.995], [3.849, 0.044, 4.972], [3.867, 1.361, 6.912], [5.722, 2.776, 6.914], [5.747, 4.091, 4.953], [3.849, 5.404, 1.031], [3.865, 6.74, 3.016], [5.746, 8.088, 3.004], [5.681, 9.375, 1.023], [3.842, 5.413, 4.922], [3.838, 6.71, 6.899], [5.778, 8.111, 6.904], [5.763, 9.518, 4.919], [0.013, 0.039, 8.958], [7.682, 1.471, 11.024], [1.91, 2.777, 10.931], [1.914, 4.045, 8.951], [7.675, 0.051, 12.852], [7.654, 1.436, 14.753], [1.962, 2.782, 14.841], [1.93, 4.114, 12.854], [7.674, 5.429, 8.923], [7.662, 6.761, 10.928], [1.941, 8.113, 10.908], [2.003, 9.411, 8.923], [7.678, 5.434, 12.881], [0.006, 6.735, 14.841], [1.908, 8.133, 14.863], [1.92, 9.545, 12.881], [3.827, 0.016, 8.899], [3.838, 1.384, 10.928], [5.768, 2.774, 10.929], [5.766, 4.018, 8.925], [3.849, 0.044, 12.901], [3.867, 1.361, 14.841], [5.722, 2.776, 14.843], [5.747, 4.091, 12.883], [3.849, 5.404, 8.961], [3.865, 6.74, 10.946], [5.746, 8.088, 10.933], [5.681, 9.375, 8.953], [3.842, 5.413, 12.851], [3.838, 6.71, 14.829], [5.778, 8.111, 14.834], [5.763, 9.518, 12.848], [0.0, 0.0, 16.819], [0.0, 1.358, 18.74], [1.92, 2.716, 18.74], [1.92, 4.074, 16.819], [0.0, 0.0, 20.66], [0.0, 1.358, 22.581], [1.92, 2.716, 22.581], [1.92, 4.074, 20.66], [0.0, 0.0, 24.501], [0.0, 1.358, 26.422], [1.92, 2.716, 26.422], [1.92, 4.074, 24.501], [0.0, 0.0, 28.342], [0.0, 1.358, 30.263], [1.92, 2.716, 30.263], [1.92, 4.074, 28.342], [0.0, 5.432, 16.819], [0.0, 6.79, 18.74], [1.92, 8.148, 18.74], [1.92, 9.506, 16.819], [0.0, 5.432, 20.66], [0.0, 6.79, 22.581], [1.92, 8.148, 22.581], [1.92, 9.506, 20.66], [0.0, 5.432, 24.501], [0.0, 6.79, 26.422], [1.92, 8.148, 26.422], [1.92, 9.506, 24.501], [0.0, 5.432, 28.342], [0.0, 6.79, 30.263], [1.92, 8.148, 30.263], [1.92, 9.506, 28.342], [3.841, 0.0, 16.819], [3.841, 1.358, 18.74], [5.762, 2.716, 18.74], [5.762, 4.074, 16.819], [3.841, 0.0, 20.66], [3.841, 1.358, 22.581], [5.762, 2.716, 22.581], [5.762, 4.074, 20.66], [3.841, 0.0, 24.501], [3.841, 1.358, 26.422], [5.762, 2.716, 26.422], [5.762, 4.074, 24.501], [3.841, 0.0, 28.342], [3.841, 1.358, 30.263], [5.762, 2.716, 30.263], [5.762, 4.074, 28.342], [3.841, 5.432, 16.819], [3.841, 6.79, 18.74], [5.762, 8.148, 18.74], [5.762, 9.506, 16.819], [3.841, 5.432, 20.66], [3.841, 6.79, 22.581], [5.762, 8.148, 22.581], [5.762, 9.506, 20.66], [3.841, 5.432, 24.501], [3.841, 6.79, 26.422], [5.762, 8.148, 26.422], [5.762, 9.506, 24.501], [3.841, 5.432, 28.342], [3.841, 6.79, 30.263], [5.762, 8.148, 30.263], [5.762, 9.506, 28.342]]}, "superlattice_after_relaxing": {"cell_A": [[7.682, 0.0, 0.0], [0.0, 10.864, 0.0], [0.0, 0.0, 31.223]], "symbols": ["Sn", "Si", "Si", "Si", "Si", "Ge", "Ge", "Si", "Ge", "Si", "Ge", "Si", "Si", "Si", "Ge", "Ge", "Ge", "Ge", "Si", "Si", "Si", "Si", "Si", "Si", "Ge", "Si", "Si", "Ge", "Si", "Ge", "Ge", "Ge", "Sn", "Si", "Si", "Si", "Si", "Ge", "Ge", "Si", "Ge", "Si", "Ge", "Si", "Si", "Si", "Ge", "Ge", "Ge", "Ge", "Si", "Si", "Si", "Si", "Si", "Si", "Ge", "Si", "Si", "Ge", "Si", "Ge", "Ge", "Ge", "Si", "Si", "Si", "Si", "Si", "Si", "Si", "Si", "Si", "Si", "Si", "Si", "Si", "Si", "Si", "Si", "Si", "Si", "Si", "Si", "Si", "Si", "Si", "Si", "Si", "Si", "Si", "Si", "Si", "Si", "Si", "Si", "Si", "Si", "Si", "Si", "Si", "Si", "Si", "Si", "Si", "Si", "Si", "Si", "Si", "Si", "Si", "Si", "Si", "Si", "Si", "Si", "Si", "Si", "Si", "Si", "Si", "Si", "Si", "Si", "Si", "Si", "Si", "Si"], "positions_A": [[0.018, 0.037, 0.996], [7.683, 1.458, 3.084], [1.91, 2.775, 3.005], [1.914, 4.032, 1.015], [7.674, 0.048, 4.926], [7.653, 1.424, 6.842], [1.962, 2.773, 6.919], [1.93, 4.106, 4.932], [7.678, 5.433, 1.018], [7.661, 6.754, 3.022], [1.938, 8.106, 2.982], [2.002, 9.383, 0.979], [7.677, 5.426, 4.969], [0.006, 6.731, 6.923], [1.905, 8.131, 6.939], [1.92, 9.542, 4.954], [3.821, -0.0, 0.994], [3.837, 1.379, 3.015], [5.769, 2.77, 3.013], [5.768, 4.023, 1.017], [3.85, 0.04, 4.986], [3.868, 1.354, 6.925], [5.722, 2.768, 6.926], [5.748, 4.082, 4.967], [3.846, 5.418, 1.005], [3.864, 6.731, 3.014], [5.747, 8.085, 3.0], [5.683, 9.358, 1.002], [3.844, 5.407, 4.926], [3.838, 6.708, 6.906], [5.78, 8.11, 6.912], [5.763, 9.512, 4.919], [0.016, 0.04, 8.997], [7.683, 1.48, 11.069], [1.913, 2.785, 10.942], [1.914, 4.04, 8.956], [7.673, 0.051, 12.898], [7.651, 1.343, 14.887], [1.943, 2.746, 14.844], [1.924, 4.107, 12.874], [7.674, 5.424, 8.931], [7.662, 6.754, 10.933], [1.944, 8.101, 10.915], [2.004, 9.404, 8.933], [7.675, 5.436, 12.888], [-0.001, 6.741, 14.848], [1.886, 8.166, 14.88], [1.917, 9.544, 12.879], [3.827, 0.012, 8.912], [3.837, 1.385, 10.939], [5.767, 2.777, 10.936], [5.767, 4.013, 8.93], [3.851, 0.04, 12.908], [3.868, 1.351, 14.853], [5.739, 2.749, 14.845], [5.756, 4.08, 12.894], [3.849, 5.398, 8.97], [3.866, 6.72, 10.968], [5.744, 8.076, 10.943], [5.683, 9.372, 8.966], [3.846, 5.417, 12.899], [3.841, 6.756, 14.867], [5.794, 8.166, 14.879], [5.765, 9.513, 12.851], [-0.004, 0.001, 16.854], [-0.001, 1.369, 18.75], [1.92, 2.719, 18.735], [1.921, 4.086, 16.826], [0.0, 0.002, 20.656], [-0.0, 1.368, 22.564], [1.921, 2.724, 22.573], [1.921, 4.081, 20.651], [-0.001, 0.004, 24.471], [-0.001, 1.352, 26.385], [1.918, 2.71, 26.414], [1.921, 4.077, 24.498], [0.001, 0.001, 28.3], [0.0, 1.453, 30.127], [1.937, 2.749, 30.257], [1.93, 4.084, 28.324], [-0.004, 5.427, 16.795], [-0.001, 6.796, 18.715], [1.922, 8.153, 18.735], [1.92, 9.531, 16.835], [0.0, 5.439, 20.641], [-0.0, 6.792, 22.569], [1.921, 8.149, 22.575], [1.92, 9.508, 20.657], [-0.0, 5.436, 24.494], [-0.0, 6.796, 26.417], [1.917, 8.159, 26.415], [1.919, 9.512, 24.491], [0.003, 5.428, 28.335], [0.005, 6.783, 30.255], [1.939, 8.116, 30.245], [1.923, 9.509, 28.344], [3.845, 0.016, 16.796], [3.841, 1.365, 18.724], [5.761, 2.719, 18.726], [5.759, 4.068, 16.797], [3.84, 0.003, 20.646], [3.841, 1.364, 22.567], [5.761, 2.724, 22.568], [5.761, 4.083, 20.645], [3.842, 0.004, 24.488], [3.842, 1.358, 26.412], [5.764, 2.714, 26.417], [5.761, 4.077, 24.496], [3.84, 0.003, 28.337], [3.839, 1.368, 30.251], [5.744, 2.743, 30.259], [5.752, 4.088, 28.331], [3.843, 5.418, 16.839], [3.842, 6.797, 18.737], [5.759, 8.151, 18.741], [5.762, 9.524, 16.84], [3.84, 5.438, 20.653], [3.841, 6.792, 22.572], [5.76, 8.149, 22.574], [5.761, 9.51, 20.658], [3.841, 5.437, 24.492], [3.841, 6.81, 26.4], [5.765, 8.16, 26.413], [5.763, 9.511, 24.489], [3.838, 5.432, 28.296], [3.839, 6.75, 30.225], [5.748, 8.095, 30.222], [5.76, 9.51, 28.341]]}, "run_times": ["r²SCAN+rVV10 relaxation of a strained layer in VASP, 2 runs (4 to 32 atoms): 40 to 1,477 s each on 16 vCPUs (AMD EPYC, Intel Xeon).", "r²SCAN and HSE06 levels of a strained layer in VASP, 2 runs (4 to 32 atoms): 31 to 1,377 s each on 16 vCPUs (Intel Xeon).", "r²SCAN levels of a strained layer, without and with spin–orbit coupling, in VASP, 2 runs (4 to 32 atoms): 21 to 541 s each on 16 vCPUs (Intel Xeon).", "r²SCAN relaxation of the superlattice in VASP (128 atoms): 921 s on 60 vCPUs (AMD EPYC)."]}